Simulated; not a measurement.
{"formula": "RbVBr3", "space_group": "P6_3/mmc", "property": "refractive index and optical absorption", "method": {"name": "r²SCAN+U+rVV10 by independent particles, moved to HSE06's gap, without excitons, local fields, phonons or spin–orbit coupling", "program": "dft", "known_error": "We have no test on magnets, and in our tests on 54 other crystals with direct gaps over 1.2 eV, it missed the refractive index measured below the gap by 3% on average."}, "notes": ["In a magnet one shift for all transitions is crude, and those within an ion's own shell, which colour many such crystals, are missing.", "The onsets share the error of HSE06's gap. In our tests on 44 magnetic insulators of 3d metals, HSE06 missed the measured gap, mostly an edge of absorption, by 0.7 eV on average, and was usually too wide.", "The remaining notes are on the crystal's structure and ground state.", "In our tests on five chlorides and bromides, the gap in r²SCAN with a U was up to 1.5 eV too narrow.", "r²SCAN+U+rVV10 can choose the wrong magnetic order, or give one to a crystal that really has none."], "caution": "Some of these results are doubtful; see the notes after them.", "structure": {"cell": {"a": 7.388, "c": 6.256}, "sites": [["Rb", "2c", "1/3", "2/3", 0.25], ["V", "2a", 0, 0, 0], ["Br", "6h", 0.8343, 0.6686, 0.25]], "relaxed_in": "r²SCAN+U+rVV10 (U = 1 eV on V)", "starting_structure": "a measured one from the Crystallography Open Database"}, "values": {"refractive_index_at_long_wavelengths": 1.83, "electronic_permittivity": 3.35, "refractive_index_at_589_nm": 1.87, "refractive_index_at_589_nm_by_polarisation": {"across c": 1.85, "along c": 1.9}, "birefringence_at_long_wavelengths": 0.042, "birefringence_at_589_nm": 0.049, "abbe_number": 33, "onset_of_direct_absorption_at_1_per_μm_eV": 4.22, "onset_above_band_gap_eV": 0.13, "onset_of_direct_absorption_at_10_per_μm_eV": 5.13, "direct_absorption_at_589_nm_per_μm": 0, "efficiency_of_an_ideal_solar_cell_0.5_μm_thick_by_direct_absorption_percent": 0.0}, "ground_state": {"method": "r²SCAN+U+rVV10", "program": "dft", "energy_above_hull_meV_per_atom": 0, "magnetic_order": "antiferromagnetic"}, "notes_on_the_results": {"notes": ["Every transition is moved up by 0.97 eV, which makes the least direct gap 4.11 eV, as in HSE06. That is also its band gap, to within 0.02 eV.", "The transition across r²SCAN+U+rVV10's least direct gap is forbidden or nearly so: its Kane energy 2|p|²/m is under 0.01 eV. The first transition at that point whose mean Kane energy is 1 eV or more lies 1.83 eV higher.", "The polarisations' onsets lie close together: their spread, from where one reaches 1 per μm to where all do, is 0.03 eV.", "Up to 11 eV, the mean ε₂, smoothed, has 5 peaks, of which the lowest in energy and the most prominent are 0.27 at 4.4 eV, 1.8 at 6.1 eV, 4.3 at 7.4 eV and 4.6 at 10.2 eV.", "The order of its spins splits polarisations that the given structure makes alike, so the spread of the onsets is unsure, and the birefringence may owe something to that order."]}, "run_times": {"this_property": ["HSE06 single point with band energies (20 atoms, 12 k-points, bands at 10 k-points, spin-polarised): 57 s on 16 vCPUs (AMD EPYC).", "r²SCAN+U+rVV10 single point with independent-particle optics, 2 runs (20 atoms, 90 k-points, spin-polarised): 36 s (1 k-point for the optics, 64 empty bands) and 26 min (124 empty bands) on 16 vCPUs.", "Together these used 7.5 vCPU-hours."]}}